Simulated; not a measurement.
{"formula": "Pd6PtIn2", "space_group": "Fmmm", "property": "optical response and colour of a metal", "method": {"name": "r²SCAN", "program": "dft", "known_error": "In our tests on 21 metals, its reflectance near 633 nm missed the measured one by 4 percentage points in the median, but by 19 to 28 in copper, TiN and AuAl₂, and in an earlier test by 38 in VN."}, "notes": ["The spectrum is that of independent particles, without local fields or spin–orbit coupling. The free electrons' damping isn't calculated, but taken as 0.1 eV. The transitions between bands are smeared by 0.1 eV, and their lifetimes, which would smooth peaks and dips, are left out.", "A reflectance is a flat surface's at normal incidence, and the colour is that of its mirror reflection in daylight. They and ε are means over polarisations. The film is free-standing and has that mean ε, and the sunlight is AM1.5G. The sphere is far smaller than the wavelength, and a value for a range is a mean over photon energy.", "The lowest plasmon is taken as the first energy at which ε₁ rises through zero with an ε₂ under 2, or under 5 if that zero is sharp."], "structure": {"cell": {"a": 4.142, "b": 11.06, "c": 12.556}, "sites": [["Pd", "8h", 0, 0.3279, 0], ["Pd", "16m", 0, 0.1634, 0.1702], ["Pt", "4a", 0, 0, 0], ["In", "8i", 0, 0, 0.3454]], "relaxed_in": "r²SCAN", "starting_structure": "a calculated one from the Alexandria database"}, "values": {"unscreened_plasma_energy_of_free_electrons_eV": 5.74, "least_unscreened_plasma_energy_over_polarisations_eV": 5.41, "polarisation_of_plasmon_and_onset": "none, as they are those of the mean ε", "lowest_plasmon_eV": null, "interband_onset_eV": null, "reflectance_percent": {"450 nm": 53, "550 nm": 59, "633 nm": 64, "650 nm": 64}, "permittivity_at_633_nm": {"ε1": -9.0, "ε2": 16}, "interband_ε2": {"0.5 eV": 51, "0.75 eV": 38, "1 eV": 34, "1.25 eV": 27, "1.5 eV": 23, "2 eV": 15, "3 eV": 9.3, "5 eV": 5.9}, "plasmonic_quality_−ε1/ε2_at_633_nm": 0.57, "colour_CIELAB": {"L*": 81, "a*": 1, "b*": 5, "C*": 5}, "sunlight_absorbed_by_an_opaque_piece_percent": 34, "daylight_through_a_10_nm_film_percent": 29, "width_of_hyperbolic_range_eV": 0.0, "absorption_of_a_small_sphere_in_water_um2_per_um3": {"400 to 700 nm": 21, "700 to 1350 nm": 4.6}, "mean_interband_ε2_from_800_to_2500_nm": 33}, "ground_state": {"method": "r²SCAN", "program": "dft", "energy_above_hull_meV_per_atom": 65, "magnetic_order": "none"}, "notes_on_the_results": {"notes": ["The free electrons' plasma energy is 5.74 eV (5.8 along a, 6.0 along b and 5.4 along c). The mean ε₁ first rises through zero at 6.67 eV, but with an ε₂ of 3.9 that is too damped to count as a plasmon. With such a loss a zero counts only if its width is under a fifth of its energy, and this one's width is 5.10 eV. The mean ε has no plasmon up to 24 eV.", "The mean ε₂ of the transitions between bands is already over 1 at 0.3 eV, the lowest energy that is looked at, so no onset is given.", "At 633 nm, depending on the polarisation, it reflects 65% along a, 63% along b and 63% along c, a contrast of 3 points by the unrounded values.", "The absorption of a small sphere of it in water has no strong, clear peak between 0.5 and 5 eV, but rises to 70 μm² per μm³ by 5 eV. The sphere's plasmon needs ε₁ near −3.5 and a small ε₂.", "From 6.34 eV to 6.86 eV, ε₁ is negative for one polarisation and positive for another, and that is the widest of several such stretches. But to count as hyperbolic it has to be larger in size than ε₂ in both, and no such range is 0.05 eV wide. Within that stretch it comes nearest at 6.60 eV, where ε is −0.25 + 4.1i along a, 0.34 + 3.6i along b and −0.40 + 4.3i along c."]}, "run_times": {"this_property": ["r²SCAN single point with independent-particle optics (9 atoms, 648 k-points, 157 bands, k·p interpolation between the k-points): 3.3 min on 4 vCPUs (Intel Xeon)."]}}